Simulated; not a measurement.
{"formula": "Ba3Y2NpO9", "space_group": "Immm", "property": "orbital make-up of the electronic states", "method": {"name": "r²SCAN+U (U = 1 eV on Np), with Löwdin's projections of the states", "program": "dft", "known_error": "We haven't tested it with a U on an f shell, and without a U another choice of orbitals often changes a share by 10 to 60% of itself, and typically moves a centre by 0.1 eV, or by 0.3 for an early metal's d and 0.7 for a metal's p."}, "notes": ["The DFT code projects the states on free atoms' orbitals, made orthogonal by Löwdin's method, and our own script averages over energy, so counts and shares are approximate.", "A shell's centre is the mean energy of the middle 80% of its filled states, over all its element's atoms, and its marks are the means around their 10% and 90% points. Its count includes its share of the bonds, so a formally empty shell has one too.", "What a shell has below the lowest energy that is counted, as in the 2s bands of N, O and F, is left out, so its count can be short.", "Energies are from the valence-band top, and states are counted down to −12 eV, or −17 for Ba 5p. A shell may have gaps between its marks, so its centre is a mean and needn't be a level. Weight in a distant band can pull a mark far out, and the centre too.", "The U lowers the filled states of the shell that it acts on and raises the empty ones, so these figures depend on its size.", "In reality the 5f states of Np are much changed by spin–orbit coupling and by correlation, which are left out, so their figures are only a rough guide.", "The shares of the highest filled and the lowest empty state are means over any states that are degenerate with them. Those within 0.3 eV can differ, since a flatter band nearby can outweigh that state.", "The rest of the states lies in shells that aren't named, such as most elements' outer s, or in no orbital, as between the atoms. Most metals' empty p shells aren't projected on, so their neighbours' counts and shares take in part of that weight.", "The empty d shell of Ba is projected on for the shares, and not for the counts.", "The d shells of Ba, Y and Np are wide enough to take in part of the neighbours' states, so their weight in the filled states can be too high.", "These states are calculated without spin–orbit coupling, which would split Ba 5p.", "The remaining notes are on the crystal's structure and ground state.", "The ground state's moments on neptunium are the spins alone, without the orbital moments that spin–orbit coupling brings. The real moments on neptunium, and their order, may be quite different, or they may vanish.", "With spin–orbit coupling a gap in r²SCAN+U is usually too narrow, so it needn't be nearer the real one than the gap without.", "r²SCAN+U can choose the wrong magnetic order, or give one to a crystal that really has none."], "caution": "The crystal's structure or ground state is in some doubt; see the notes after the results.", "values": {"filled_shells": {"Ba 5p": {"electrons_per_atom": 5.9, "centre_eV": -11.61, "lower_mark_eV": -11.8, "upper_mark_eV": -11.4}, "Y 4d": {"electrons_per_atom": 1.3, "centre_eV": -2.45, "lower_mark_eV": -5.3, "upper_mark_eV": -1.3}, "Np 6d": {"electrons_per_atom": 1.8, "centre_eV": -3.64, "lower_mark_eV": -5.4, "upper_mark_eV": -3.1}, "Np 5f": {"electrons_per_atom": 3.6, "centre_eV": -1.96, "lower_mark_eV": -3.0, "upper_mark_eV": -0.8}, "O 2p": {"electrons_per_atom": 4.9, "centre_eV": -2.05, "lower_mark_eV": -3.7, "upper_mark_eV": -0.7}}, "shares_within_0.3_eV_of_the_valence_band_top_percent": {"O 2p": 92, "Y 4d": 1, "the rest": 6}, "shares_within_0.3_eV_of_the_conduction_band_bottom_percent": {"Np 5f": 86, "O 2p": 10, "Ba 5d": 2, "Y 4d": 2, "the rest": 1}, "shares_of_the_highest_filled_state_percent": {"O 2p": 93, "the rest": 6}, "shares_of_the_lowest_empty_state_percent": {"Np 5f": 87, "O 2p": 7, "Y 4d": 3, "Ba 5d": 3, "the rest": 1}}, "structure": {"cell": {"a": 6.143, "b": 8.727, "c": 18.459}, "sites": [["Ba", "4g", 0, 0.228, 0], ["Ba", "8l", 0, 0.2628, 0.3432], ["Y", "2b", 0, 0.5, 0.5], ["Y", "2c", 0.5, 0.5, 0], ["Y", "4i", 0, 0, 0.1689], ["Np", "4j", 0.5, 0, 0.3338], ["O", "4h", 0, 0.2472, 0.5], ["O", "8l", 0, 0.2613, 0.1669], ["O", "8m", 0.2491, 0, 0.0872], ["O", "8m", 0.2594, 0, 0.4119], ["O", "8m", 0.2649, 0, 0.2551]], "relaxed_in": "r²SCAN+U (U = 1 eV on Np)", "starting_structure": "a guess, made by putting other elements into another crystal's structure, and relaxing or resizing it with learned potentials"}, "ground_state": {"method": "r²SCAN+U", "program": "dft", "energy_above_hull_meV_per_atom": 5, "magnetic_order": "antiferromagnetic"}, "notes_on_the_results": {"notes": ["The highest energy at which Ba 5p holds most of the states is −11.41 eV, and the next band begins 7.15 eV above that.", "The remaining notes are on the crystal's structure and ground state.", "The electrons with a U may settle in several states, and this is the lowest that a search found in this cell.", "The ground state's band edges weren't searched for again with spin–orbit coupling, so its gap with that may be too wide."]}, "run_times": {"this_property": ["r²SCAN+U single point with density of states, 2 runs (60 atoms, 5×5×5 k-mesh, 10×10×10 k-mesh for the density of states, spin-polarised): 16 to 32 min each on 32 vCPUs.", "Of these, the runs added for the analysis of the shells (methods run: r²SCAN+U) used 8.7 vCPU-hours.", "Of these, the runs added for the analysis of the band edges (methods run: r²SCAN+U) used 17 vCPU-hours.", "A calculation may also rest on runs that weren't added for it."]}}